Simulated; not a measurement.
{"formula": "SrPd6Bi4", "space_group": "P-6m2", "property": "optical response and colour of a metal", "method": {"name": "r²SCAN", "program": "dft", "known_error": "In our tests on 21 metals, its reflectance near 633 nm missed the measured one by 4 percentage points in the median, but by 19 to 28 in copper, TiN and AuAl₂, and in an earlier test by 38 in VN."}, "notes": ["The spectrum is that of independent particles, without local fields or spin–orbit coupling. The free electrons' damping isn't calculated, but taken as 0.1 eV. The transitions between bands are smeared by 0.1 eV, and their lifetimes, which would smooth peaks and dips, are left out.", "A reflectance is a flat surface's at normal incidence, and the colour is that of its mirror reflection in daylight. They and ε are means over polarisations. The film is free-standing and has that mean ε, and the sunlight is AM1.5G. The sphere is far smaller than the wavelength, and a value for a range is a mean over photon energy.", "The lowest plasmon is taken as the first energy at which ε₁ rises through zero with an ε₂ under 2, or under 5 if that zero is sharp. The strongest peak of energy loss can lie far higher. Over 8 eV ε₁ often grazes zero, so the plasmon can be many eV wide, and another zero could have counted. Its energy hasn't been tested against measurement."], "values": {"unscreened_plasma_energy_of_free_electrons_eV": 4.09, "least_unscreened_plasma_energy_over_polarisations_eV": 3.75, "polarisation_of_plasmon_and_onset": "along c", "lowest_plasmon_eV": 11.97, "interband_onset_eV": null, "reflectance_percent": {"450 nm": 44, "550 nm": 48, "633 nm": 57, "650 nm": 59}, "permittivity_at_633_nm": {"ε1": -5.9, "ε2": 12}, "interband_ε2": {"0.5 eV": 110, "0.75 eV": 51, "1 eV": 28, "1.25 eV": 27, "1.5 eV": 21, "2 eV": 11, "3 eV": 9.5, "5 eV": 6.8}, "plasmonic_quality_−ε1/ε2_at_633_nm": 0.5, "colour_CIELAB": {"L*": 76, "a*": 3, "b*": 6, "C*": 7}, "sunlight_absorbed_by_an_opaque_piece_percent": 38, "daylight_through_a_10_nm_film_percent": 36, "width_of_hyperbolic_range_eV": 0.0, "absorption_of_a_small_sphere_in_water_um2_per_um3": {"400 to 700 nm": 23, "700 to 1350 nm": 5.8}, "mean_interband_ε2_from_800_to_2500_nm": 42}, "structure": {"cell": {"a": 7.89, "c": 4.426}, "sites": [["Sr", "1a", 0, 0, 0], ["Pd", "3j", 0.5421, 0.4579, 0], ["Pd", "3k", 0.2067, 0.7933, 0.5], ["Bi", "1c", "1/3", "2/3", 0], ["Bi", "3k", 0.8109, 0.1891, 0.5]], "relaxed_in": "r²SCAN", "starting_structure": "a guess, made by putting other elements into a known structure and scaling its cell"}, "ground_state": {"method": "r²SCAN", "program": "dft", "energy_above_hull_meV_per_atom": 74, "magnetic_order": "none"}, "notes_on_the_results": {"notes": ["The free electrons' plasma energy is 4.09 eV (3.7 across c and 4.7 along c). The plasmon is given for light polarised along c, where the crystal conducts best. That polarisation's ε₁ first rises through zero at 2.20 eV, but with an ε₂ of 11 that is too damped to count as a plasmon. The lowest zero that is sharp, or has little loss, is the plasmon at 11.97 eV.", "For light polarised along c, the ε₂ of the transitions between bands is already over 1 at 0.3 eV, the lowest energy that is looked at, so no onset is given. A clear window, in which it stays under 1 just above the plasmon, is looked for only where the plasmon lies under 5 eV.", "At 633 nm, by axis, ε is −7.8 + 12i across c and −2.0 + 11i along c. Depending on the polarisation, it reflects 62% across c and 48% along c, a contrast of 14 points.", "The absorption of a small sphere of it in water has no strong, clear peak between 0.5 and 5 eV, but rises to 71 μm² per μm³ by 5 eV. The sphere's plasmon needs ε₁ near −3.5 and a small ε₂.", "From 2.50 eV to 3.66 eV, ε₁ is negative for one polarisation and positive for another, and that is the widest of several such stretches. But to count as hyperbolic it has to be larger in size than ε₂ in both, and no such range is 0.05 eV wide. Within that stretch it comes nearest at 2.83 eV, where ε is −1.8 + 9.6i across c and 1.7 + 8.7i along c."]}, "run_times": {"this_property": ["r²SCAN single point with independent-particle optics (11 atoms, 360 k-points, 194 bands, k·p interpolation between the k-points): 2.4 min on 4 vCPUs (AMD EPYC)."]}}